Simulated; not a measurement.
{"formula": "SrCaGeS4", "space_group": "P2_1/m", "property": "relaxed structure and formation energy", "method": {"name": "r²SCAN", "program": "dft", "known_error": "On compounds other than oxides and halides in our tests, it missed measured formation enthalpies by 0.06 eV per atom and volumes by 1.6% on average. Its competing phases and elements may have used any of our builds. Put on one zero, their energies agreed within 0.13 meV per atom in nine of ten, but about one magnetic run in fifty ended in another state."}, "notes": ["A learned potential took the relaxation's first steps, and DFT finished it. No distortion of lower symmetry was looked for, except any that an order of spins or orbitals brings, so the crystal may be unstable against one.", "The hull is built from a list of measured and predicted phases of these elements, in the same method. Most of those were relaxed by a learned potential and then loosely by DFT, which in a few left the potential's cell as it was.", "A label such as S1 counts that element's sites, in the structure's order.", "Our list of phases has no other structure of this formula, so none was compared.", "The gap in r²SCAN is typically 20 to 30% too narrow, by our tests."], "values": {"formation_energy_eV_per_atom": -1.596, "energy_above_hull_meV_per_atom": 26, "cohesive_energy_eV_per_atom": 4.39, "band_gap_eV": 2.76, "gap_is_direct": false, "least_direct_gap_eV": 2.94, "density_g_per_cm3": 3.21, "volume_Å3_per_atom": 24.27, "magnetic_order": "none", "dimensions_of_bonding": 3, "is_polar": false, "nearest_neighbours_Å": {"Ge–S": 2.18, "Ca–S": 2.85, "Sr–S": 2.97}, "neighbours": {"Sr": "8 S (6 at 2.97 to 3.13 and 2 at 3.52 Å)", "Ca": "8 S (6 at 2.85 to 2.99 and 2 at 3.58 Å) and 2 Ge at 3.42 and 3.51 Å [1 more S at 4.13 Å]", "Ge": "4 S (1 at 2.18, 1 at 2.20 and 2 at 2.21 Å) [GeS₄ tetrahedron, angles 100 to 113°]", "S1": "1 Ge at 2.20 Å, 1 Ca at 2.87 Å and 3 Sr (1 at 2.98 and 2 at 3.52 Å)", "S2": "1 Ge at 2.18 Å, 3 Ca (1 at 2.85 and 2 at 3.58 Å) and 1 Sr at 2.97 Å", "S3": "1 Ge at 2.21 Å, 2 Ca at 2.91 and 2.99 Å and 2 Sr at 3.07 and 3.13 Å"}, "shortest_distances_of_other_pairs_Å": {"Sr–Ge": 3.7}, "lowest_mixture_of_other_formulas": [{"formula": "Ca2GeS4", "space_group": "Pnma", "share_of_atoms": 0.5, "formation_energy_eV_per_atom": -1.609, "structure_is_from": "the Materials Project"}, {"formula": "Sr2GeS4", "space_group": "Ama2", "share_of_atoms": 0.5, "formation_energy_eV_per_atom": -1.637, "structure_is_by_analogy": true}], "energy_above_that_mixture_meV_per_atom": 26}, "structure": {"cell": {"a": 6.623, "b": 6.696, "c": 8.032, "beta": 107.45}, "sites": [["Sr", "2e", 0.2447, 0.25, 0.4373], ["Ca", "2e", 0.2737, 0.25, 0.9451], ["Ge", "2e", 0.7328, 0.25, 0.8132], ["S", "2e", 0.9242, 0.25, 0.6311], ["S", "2e", 0.9263, 0.25, 0.0863], ["S", "4f", 0.4924, 0.0026, 0.2426]], "relaxed_in": "r²SCAN", "before_relaxation": {"source": "a calculated one from the Alexandria database", "space_group": "P2_1/m", "cell": {"a": 6.67, "b": 6.741, "c": 8.072, "beta": 107.38}, "sites": [["Sr", "2e", 0.2466, 0.25, 0.4377], ["Ca", "2e", 0.2734, 0.25, 0.9451], ["Ge", "2e", 0.7347, 0.25, 0.8137], ["S", "2e", 0.9267, 0.25, 0.6312], ["S", "2e", 0.9285, 0.25, 0.0873], ["S", "4f", 0.4917, 0.0026, 0.2425]]}}, "notes_on_the_results": {"notes": ["Through its 8 S, Sr shares faces with 2 Ca, edges with 4 Sr, 2 Ca and 3 Ge, and corners with 2 Sr, 4 Ca and 2 Ge. Through its 8 S, Ca shares faces with 2 Sr, edges with 2 Sr, 4 Ca and 4 Ge, and corners with 4 Sr and 2 Ca. Through its 4 S, Ge shares edges with 3 Sr and 4 Ca, and corners with 2 Sr.", "The formation energy is relative to fcc Sr (ferromagnetic in r²SCAN, unlike the real metal; the moments lower that metal by about 8 meV per Sr atom), fcc Ca, diamond Ge and orthorhombic S₈.", "No moments survive from a start with parallel spins.", "The band gap is indirect, from Γ to the zone-boundary point k = (0.5, 0, 0). The least direct gap lies at Γ. Here k is in the reciprocal axes of the conventional cell."]}, "run_times": {"relaxation_and_ground_state": ["The learned potential PET-MAD, first guess at the structure, which DFT may not use (14 atoms): 11 s on 4 vCPUs (AMD EPYC).", "r²SCAN single point (14 atoms, 30 k-points, spin-polarised): 13 s on 4 vCPUs (AMD EPYC).", "r²SCAN single point (14 atoms, 120 k-points): 7 s on 16 vCPUs (AMD EPYC).", "r²SCAN relaxation (14 atoms, 30 k-points, 5 steps): 10 s on 16 vCPUs (AMD EPYC).", "r²SCAN single point with band energies (14 atoms, 30 k-points, bands at 87 k-points): 11 s on 16 vCPUs (AMD EPYC).", "r²SCAN single point with band energies, 2 runs (14 atoms, 30 k-points): 16 s (bands at 22 k-points) and 19 s (bands at 21 k-points) on 4 vCPUs (AMD EPYC).", "Together these used 11 vCPU-minutes."]}}